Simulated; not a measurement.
{"formula": "Th2Ru2Tl", "space_group": "Cmmm", "property": "relaxed structure and formation energy", "method": {"name": "r²SCAN", "program": "our DFT code", "known_error": "On alloys and other crystals with few anions or none in our tests, it missed measured formation enthalpies by 0.05 eV per atom and volumes by 1.5% on average. Its competing phases and elements may have used any of our builds. Put on one zero, their energies agreed within 0.13 meV per atom in nine of ten, but about one magnetic run in fifty ended in another state."}, "notes": ["A learned potential took the relaxation's first steps, and DFT finished it. No distortion of lower symmetry was looked for, except any that an order of spins or orbitals brings, so the crystal may be unstable against one.", "The values with spin–orbit coupling rest on a further run, with no atom moved. All the others leave it out. In our tests on ThN and ThTe, the coupling raised the formation energy by 0.01 eV per atom in our DFT code, but by 0.06 and 0.03 in VASP.", "The hull is built from a list of measured and predicted phases of these elements, in the same method. Most of those were relaxed by a learned potential and then loosely by DFT, which in a few left the potential's cell as it was.", "In our tests the cohesive energies of 22 transition metals missed by 0.4 eV per atom on average, and a compound carries its elements' errors in proportion.", "In our tests the cohesive energies of Th to Cm missed by up to 1 eV per atom.", "Without spin–orbit coupling, which lowers free atoms of Tl, Pb, Bi and Po, the cohesive energy is too high.", "The states at the Fermi level are averaged over about 0.1 eV.", "The formation energy is relative to fcc Th, hcp Ru and hcp Tl.", "Our list of phases has no other structure of this formula, so none was compared.", "Thorium has no stable isotope, so this crystal is radioactive."], "structure": {"cell": {"a": 3.964, "b": 15.739, "c": 3.837}, "sites": [["Th", "4i", 0, 0.1497, 0], ["Ru", "4j", 0, 0.3237, 0.5], ["Tl", "2c", 0.5, 0, 0.5]], "relaxed_in": "r²SCAN", "before_relaxation": {"source": "a calculated one from the Alexandria database", "space_group": "Cmmm", "cell": {"a": 3.987, "b": 15.722, "c": 3.877}, "sites": [["Th", "4i", 0, 0.1505, 0], ["Ru", "4j", 0, 0.3225, 0.5], ["Tl", "2c", 0.5, 0, 0.5]]}}, "values": {"formation_energy_eV_per_atom": -0.479, "energy_above_hull_meV_per_atom": 0, "cohesive_energy_eV_per_atom": 5.79, "band_gap_eV": 0.0, "states_at_fermi_level_per_eV_per_atom": 0.69, "unenhanced_sommerfeld_coefficient_mJ_per_K2_per_mol_of_atoms": 1.62, "density_g_per_cm3": 12.08, "volume_Å3_per_atom": 23.94, "magnetic_order": "none", "formation_energy_with_spin_orbit_eV_per_atom": -0.498, "band_gap_with_spin_orbit_eV": 0.0, "states_at_fermi_level_with_spin_orbit_per_eV_per_atom": 0.73, "dimensions_of_bonding": 3, "is_polar": false, "nearest_neighbours_Å": {"Ru–Tl": 2.78, "Th–Ru": 2.79}, "neighbours": {"Th": "6 Ru (4 at 2.79 and 2 at 3.34 Å), 4 Tl at 3.63 Å and 4 Th (2 at 3.73 and 2 at 3.84 Å)", "Ru": "1 Tl at 2.78 Å, 6 Th (4 at 2.79 and 2 at 3.34 Å) and 2 Ru at 3.05 Å", "Tl": "2 Ru at 2.78 Å (180° apart)"}, "shortest_distances_of_other_pairs_Å": {"Tl–Tl": 3.84}, "lowest_mixture_of_other_formulas": [{"formula": "ThRu", "space_group": "Cmcm", "share_of_atoms": 0.8, "formation_energy_eV_per_atom": -0.542, "structure_is_from": "the Materials Project"}, {"formula": "Tl", "share_of_atoms": 0.2}], "energy_above_that_mixture_meV_per_atom": -46}, "notes_on_the_results": {"notes": ["The relaxed crystal is itself among the listed phases, one from Alexandria.", "No lower state came from starting with parallel or opposed spins."]}, "run_times": {"relaxation_and_ground_state": ["The learned potential PET-MAD, first guess at the structure, which DFT may not use (5 atoms): 14 s on 4 vCPUs (AMD EPYC).", "Our DFT code, r²SCAN single point, 12 runs: from 10 s (5 atoms, 270 k-points, light settings) to 39 s (10 atoms, 160 k-points, spin-polarised, light settings) on 4 vCPUs (Intel Xeon), summing to 4.0 min.", "Our DFT code, r²SCAN single point (10 atoms, 192 k-points, spin-polarised, light settings): 16 s on 16 vCPUs (Intel Xeon).", "Our DFT code, r²SCAN relaxation (5 atoms, 320 k-points, 6 steps): 24 s on 4 vCPUs (Intel Xeon).", "Our DFT code, r²SCAN relaxation (5 atoms, 800 k-points, 4 steps): 9 s on 16 vCPUs (Intel Xeon).", "Our DFT code, r²SCAN single point with band energies (5 atoms, 384 k-points, bands at 302 k-points): 24 s on 4 vCPUs (Intel Xeon).", "Our DFT code, r²SCAN single point with density of states (5 atoms, 160 k-points, 1,280-point k-mesh for the density of states): 19 s on 4 vCPUs (Intel Xeon).", "Our DFT code, r²SCAN+SOC single point with density of states (5 atoms, 160 k-points, 1,280-point k-mesh for the density of states): 22 s on 16 vCPUs (Intel Xeon).", "Together these used 34 vCPU-minutes."]}}